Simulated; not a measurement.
{"formula": "SrCo2Ga2", "space_group": "Fddd", "property": "altermagnetism and spin splitting", "method": {"name": "r²SCAN", "program": "The DFT code and BoltzTraP2 26.3.1", "known_error": "Its classing of a given order agreed with a second analysis for all 137 antiferromagnets in our tests, and r²SCAN overstated the largest splitting by 40% in the one metal that we set against photoemission (Yang et al., arXiv:2405.12575)."}, "notes": ["The remaining notes are on the crystal's structure and ground state.", "r²SCAN puts the magnetic metals Cr, Fe and Co too low in energy beside many of their compounds, so one that has been made can seem unstable, most of all where that element is among its competing phases.", "r²SCAN can give a metal moments that are too large, or that the real one lacks, and can choose the wrong order."], "values": {"is_altermagnet": true, "largest_spin_moment_within_a_sphere_μB": 1.12, "wave_type": "d", "mean_splitting_in_the_top_1_eV_of_filled_states_eV": 0.061, "mean_splitting_in_the_bottom_1_eV_of_empty_states_eV": 0.14, "largest_splitting_in_those_filled_states_eV": 0.427, "largest_spin_polarisation_of_a_current_percent": 51, "is_clearly_below_other_sorts_of_order": null, "best_other_order_less_best_altermagnet_meV_per_magnetic_atom": 13}, "structure": {"origin_choice": 2, "cell": {"a": 5.693, "b": 9.903, "c": 13.29}, "sites": [["Sr", "8a", 0.125, 0.125, 0.125], ["Co", "16g", 0.125, 0.125, 0.5056], ["Ga", "16f", 0.125, 0.4479, 0.125]], "relaxed_in": "r²SCAN", "starting_structure": "a calculated one from the Alexandria database"}, "ground_state": {"method": "r²SCAN", "program": "dft", "energy_above_hull_meV_per_atom": 215, "magnetic_order": "antiferromagnetic"}, "notes_on_the_results": {"notes": ["In the calculated order, spins are parallel out to 2.86 Å, and opposed in all of the Co–Co pairs at 3.17 Å and in all at 4.38 Å. The real crystal's pattern can be another.", "It is an altermagnet, of d-wave type. No translation or inversion takes one spin's atoms to the other's, but a twofold rotation does. So the two spins' bands are split, with a sign that changes across two surfaces through Γ. Of the orders that were searched, the best that isn't an altermagnet lies 13 meV per Co higher. An order that alternates from cell to cell is no altermagnet. For each of the 4 distinct ways to double the cell, the one that is most like this order was also run, with no atom moved from this order's own relaxed structure. The lowest of those, which alternates across the (001) planes, lies 38 meV per Co higher. The energy that is given for the best other order counts the lowest of the doubled cells too.", "The splittings leave out spin–orbit coupling, and are between each band and the same band of the other spin at its k-point. A mean splitting is over a mesh of 1,009 k-points that is skewed to keep off the planes where symmetry allows no splitting. The largest splitting found in the top 1 eV of the filled states is 0.43 eV, between −0.44 and −0.02 eV from the Fermi level, at a point near k = (0.33, 0.5, 0). Bands are paired in order of energy, which understates a splitting where they cross. By BoltzTraP2, at 300 K and with one relaxation time for both spins, a current is polarised by up to 51%, one way along [1 1 0] and the other way along [1 −1 0]. Here k is in the reciprocal axes of the conventional cell."]}, "run_times": {"this_property": ["r²SCAN single point with band energies (10 atoms, 480 k-points, bands at 504 k-points, spin-polarised): 59 s on 16 vCPUs (Intel Xeon).", "BoltzTraP2, band interpolation and Boltzmann transport for one spin (10 atoms, 5 bands, 382 irreducible k-points): 3 s on 16 vCPUs (AMD EPYC).", "r²SCAN single point, 5 runs (spin-polarised): from 26 s (10 atoms, 256 k-points) to 64 s (20 atoms, 128 k-points) on 16 vCPUs (Intel Xeon), summing to 3.9 min.", "Together these used 78 vCPU-minutes."]}}